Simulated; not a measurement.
{"formula": "Ca2Au2Pb", "space_group": "P4/mbm", "property": "surface energy and work function", "of": {"face": "(1 0 0)", "terminations": ["Pb, with Au at 0.99 Å beneath it as cut", "Au, with Ca at 0.41 Å beneath it as cut"]}, "method": {"name": "r²SCAN on a slab", "program": "dft", "known_error": "In our r²SCAN tests, work functions were 0.2 eV too low on average and up to 0.7 (37 faces of 16 crystals), and five elements' mean surface energies within 21% of measurement; compounds' are untested."}, "notes": ["The surface stress is rough: in our test on one face of a metal, it went from 0.8 to 1.9 N/m with the mesh and the thickness.", "The cut breaks 13.0 Ca–Au (3.09 Å), 13.0 Ca–Pb (3.54 Å), 6.5 Au–Pb (3.21 Å) and 3.2 Au–Au (2.81 Å) bonds per nm², for the two new faces together.", "The slab's two sides differ, so its energy and stress are their means, and any pair of numbers is in the order of the terminations.", "The slab is bare and stoichiometric. A learned potential (PET-OMat) chose its cut and starting positions, from which r²SCAN relaxed it, with its middle held. A reconstruction may have been missed, and no other thickness was tried.", "The values leave out spin–orbit coupling."], "structure": {"cell": {"a": 8.086, "c": 3.808}, "sites": [["Ca", "4g", 0.1738, 0.6738, 0], ["Au", "4h", 0.3771, 0.8771, 0.5], ["Pb", "2b", 0, 0, 0.5]], "relaxed_in": "r²SCAN", "starting_structure": "a measured one from the Crystallography Open Database", "slab": {"atoms": 20, "thickness_A": 16.2, "surface_cell": {"a": 3.81, "b": 8.09, "gamma": 90.0}}}, "values": {"mean_surface_energy_J_per_m2": 0.82, "work_function_eV": [4.06, 3.56], "mean_tensile_surface_stress_averaged_over_directions_N_per_m": 1.1, "outer_atoms_move_out_from_slab_middle_A": [{"Pb": -0.19}, {"Au": 0.26}]}, "ground_state": {"method": "r²SCAN", "program": "dft", "energy_above_hull_meV_per_atom": 0, "magnetic_order": "none"}, "notes_on_the_results": {"notes": ["Another cut of this face gives 0.81 J/m²."]}, "run_times": {"this_property": ["The learned potential PET-OMat, first guess at the structure, which DFT may not use (10 atoms): 9 s on 4 vCPUs (Intel Xeon).", "The learned potential PET-OMat, screening and relaxations of candidate slabs, 3 runs (at most 112 atoms): from 39 s (1 face) to 3.7 min (10 faces) on 16 vCPUs (AMD EPYC), summing to 6.2 min.", "r²SCAN relaxation in a fixed cell (40 atoms, 20 k-points, cell with vacuum, 6 steps): 85 s on 16 vCPUs (Intel Xeon).", "r²SCAN single point (40 atoms, 35 k-points, cell with vacuum): 4 s on one H100 GPU.", "r²SCAN single point (10 atoms, 840 k-points): 1.9 min on 4 vCPUs (Intel Xeon 6975P-C).", "r²SCAN relaxation in a fixed cell, 5 runs (cell with vacuum): from 45 s (20 atoms, 50 k-points, 5 steps) to 2.3 min (60 atoms, 20 k-points, 5 steps) on 16 vCPUs (AMD EPYC), summing to 7.3 min.", "r²SCAN single point, 9 runs: from 14 s (10 atoms, 945 k-points) to 2.0 min (60 atoms, 40 k-points, cell with vacuum) on 16 vCPUs (AMD EPYC), summing to 8.0 min.", "Together these used 6.3 vCPU-hours and 4 s of an H100.", "These runs were for 6 cuts of its faces together."]}}